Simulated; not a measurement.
{"fragment": "CH3C(O)CC(CH3)O", "formula": "C5H6O2", "face": "Ir(211)", "about": "Part of a network of reactions for the thermal atomic layer deposition of Ir on itself. The slab was cut from the crystal at rev-vdW-DF2's lattice (a = 3.859 Å), and is 8.5 Å thick, with its lowest 50% of atoms held. It has (111) terraces three atoms wide, between (100) steps. In rev-vdW-DF2's tests of this slab with Cl, CO and an adatom, a finer k-mesh than the energies' moved an energy of adsorption by up to 0.008 eV (0.4%), a wider cell (where the site was the same) by 0.009 eV (0.5%), and more held layers by 0.02 eV (1.2%), where the percentages are of those energies' mean size.", "method": "Plane-wave PAW DFT. rev-vdW-DF2 made the structures and vibrations, from starts that learned potentials proposed, and r²SCAN+rVV10, optB88-vdW and RPBE are single points on those structures. optB88-vdW is close kin to rev-vdW-DF2, so their agreement shows little, and RPBE has no dispersion, so it binds large fragments too weakly. A star marks what is adsorbed. Each fragment is alone in its cell on a clean face, where a film that grows is crowded and rough. Energies are electronic, with no zero-point energy unless they say so. The slab is Ir72, with its lowest 36 atoms held, in a cell of 1.09 nm² by 27.5 Å, with a dipole correction. Its k-mesh is 2×2 shifted for structures and 3×3 shifted for energies, which are extrapolated from a Gaussian smearing of 0.2 eV. Each energy had a search for lower electronic states. rev-vdW-DF2's also tested for a magnet, and the other methods have spin only where it found one. Free molecules and solids were relaxed in rev-vdW-DF2 too, in cells and meshes of their own, and each method has one cutoff for them and the slab. Atoms count as bonded within 1.22 times the sum of their covalent radii plus 0.1 Å, and hollows of different stacking aren't told apart. Wavenumbers are with the slab held still, so by the reduced mass the stretch of a bond to one of its atoms is too low, by up to about half where that atom is much the lighter.", "search": "The learned potential PET-MAD relaxed 112 starts, which were made by docking it at random sites. It then tried 96 changes to the lowest. Another learned potential relaxed 144 more starts. DFT relaxed 3 of the proposed structures.", "known_errors": ["Against 9 binding energies of H, O and small molecules on Ru, Rh and Ir, derived from measurements, the mean absolute error was 0.33 eV (29% of the mean size) in rev-vdW-DF2, 0.49 (43%) in r²SCAN+rVV10, 0.33 (29%) in optB88-vdW and 0.29 (25%) in RPBE. In rev-vdW-DF2, all of them were too strong. RPBE's error is mostly that of NH₃ and two alkanes, which it binds too weakly or not at all. In rev-vdW-DF2, 7 differences between them of over 0.2 eV (0.61 on average) were 25% off, and 100% had the right sign. So rev-vdW-DF2 missed our pass mark (0.2 eV and 25%, with differences under 50% off and 85% right in sign). Trends between faces are barely tested. No measured case had a halogen, a precursor or a large ligand, or was on Mo or a compound.", "A random 75 early fragments were searched again, about three times as hard and from another seed. In rev-vdW-DF2 that found a state over 0.1 eV lower (3% of a mean formation energy) in 6 of them, by at most 0.8 eV. The larger ones among them had had about 50 to 65 starts on PET-MAD, where later ones have 112."], "formation_energy_eV": {"reaction": "5 CH4(g) + 2 H2O(g) → CH3C(O)CC(CH3)O* + 9 H2(g)", "rev-vdW-DF2": 3.57, "r²SCAN+rVV10": 3.98, "optB88-vdW": 3.44, "RPBE": 5.46, "range": "2.02 eV, 49% of their mean size (0.54 eV without RPBE)", "signs": "agree"}, "in_rev-vdW-DF2": {"bonded": "O to 1 Ir (×2); C to 1 Ir", "bonds_to_the_slab_Å": {"O6–Ir(s)": [2.02], "C7–Ir(s)": [2.0], "O13–Ir(s)": [2.02]}, "own_bonds_Å": {"C1–C5": 1.51, "C5–O6": 1.29, "C5–C7": 1.43, "C7–C8": 1.43, "C8–C9": 1.51, "C8–O13": 1.29}, "bader_charge_e": -0.58, "bader_charges_e": {"C1": 0.02, "C5": 0.72, "O6": -1.04, "C7": -0.18, "C8": 0.72, "C9": 0.02, "O13": -1.04}, "work_function_eV": {"clean": 5.53, "with_it": 4.46}, "d_band_centre_of_the_bonded_atoms_when_clean_eV": -1.9, "largest_move_of_a_slab_atom_Å": 0.07, "wavenumbers_cm-1": "24 50 116 124 140 151 233 263 270 307 325 392 495 542 597 642 657 853 947 990 994 1002 1009 1267 1288 1332 1345 1351 1362 1409 1419 1443 1444 2952 2953 3021 3025 3054 3059", "structure_Å": "C1 0.00 0.00 3.96; H2 0.55 -0.89 4.29; H3 -0.86 0.16 4.62; H4 0.67 0.87 4.06; C5 -0.41 -0.20 2.53; O6 0.28 -1.13 1.96; C7 -1.46 0.49 1.85; C8 -2.14 1.62 2.39; C9 -1.68 2.47 3.54; H10 -0.59 2.60 3.55; H11 -2.16 3.46 3.45; H12 -1.99 2.04 4.51; O13 -3.24 2.06 1.86; Ir(s) 0.18 -1.79 0.05; Ir(s) -1.98 -0.14 0.02; Ir(s) -4.03 1.64 0.06"}, "run_times": ["a search for a fragment's poses with the learned potential PET-MAD (85 atoms): 923 s on 16 vCPUs (AMD EPYC).", "relaxations with a learned potential, and not DFT (85 atoms): 29 s on one shared H100.", "rev-vdW-DF2 relaxation of a slab, 4 runs (72 to 85 atoms): 37 to 1,258 s each on 16 vCPUs (AMD EPYC, Intel Xeon).", "rev-vdW-DF2 single point on a slab, with a search for lower electronic states, 3 runs (72 to 85 atoms): 43 to 546 s each on 16 vCPUs (AMD EPYC).", "r²SCAN+rVV10 single point on a slab, with a search for lower electronic states, 2 runs (72 to 85 atoms): 193 to 302 s each on 16 vCPUs (AMD EPYC).", "optB88-vdW single point on a slab, with a search for lower electronic states, 2 runs (72 to 85 atoms): 73 to 76 s each on 16 vCPUs (AMD EPYC).", "RPBE single point on a slab, with a search for lower electronic states, 2 runs (72 to 85 atoms): 50 to 53 s each on 16 vCPUs (AMD EPYC).", "rev-vdW-DF2 force constants of an adsorbate by finite differences in the DFT code, 3 runs (85 atoms): 568 to 1,665 s each on 16 vCPUs (AMD EPYC, Intel Xeon)."]}